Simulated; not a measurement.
{"material": "amorphous SiO₂/largely crystalline HfO₂ with an oxide layer of 75% Gd and 25% Sr", "family": "dipole layers between amorphous silica and largely crystalline hafnia", "design": {"dopant": "Sr", "codopant": "Gd", "share": 75}, "added_cations_1e14_per_cm2": {"Gd": 5.44, "Sr": 1.81}, "method": "Learned potentials made this structure. NEP89 quenched the two films, and PET-MAD relaxed them, and then, with every mass set to 25 u, melted the middle of the stack at 5000 K, held it at 3200 K for 4.5 ps, cooled it to 1400 K in 9 ps and then to 100 K, and relaxed it. r²SCAN in VASP at 420 eV (PAW, Γ point, dipole correction) then relaxed it for up to 12 steps, towards 0.12 eV/Å. Atoms tagged 0 stayed where the potentials put them, and those tagged 2 moved as one body. A threshold shift is the vacuum step of a blank, which is the same stack with a layer of HfO₂, less this stack's. The learned potential is poor for open 4f shells, so it melted Y in place of Gd, and only the DFT relaxation tells the two apart. There Gd is trivalent, with its 4f electrons held in the core, so their levels are left out of the gap. Our DFT code has no PAW file of Eu, Gd or Yb with 4f in the core, so VASP calculated these cells. The undoped ones are our DFT code's.", "check_against_measurements": "This method missed its check: for six elements, differences between mean shifts were 0.32 V off, where 0.25 was allowed and predicting no change gives 0.44. That supports a large change's direction, and not its size. The other quantities are unchecked. Measured with Gd alone, in other stacks: about −0.35 V from a cap of unknown dose, though +0.11 V without the gate's silicon overlayer (Caraveo-Frescas et al., Applied Physics Letters, 2012). Measured with Sr alone, in other stacks: the most negative of five caps of unknown dose (Kirsch et al., Applied Physics Letters, 2008), whose shifts were 0.25 to 0.6 V in size (Sivasubramani et al., VLSI Symposium 2007).", "limits": "There is no silicon channel, gate metal or fixed charge, and the layer was put at the interface by hand. The potentials have no explicit long-range electrostatics. PET-MAD's energies favour large dipoles more than r²SCAN's do, so it probably exaggerates differences between layers. The slab's free faces can set its gap. The melt's height is fixed by an assumed volume for each oxide, which the added thickness mostly repeats.", "note": "This is one small glass. Its step scatters from glass to glass by 0.6 to 1.2 V, depending on the layer, so only the mean of many is a prediction. A state's shares are of its weight inside VASP's PAW spheres, and another division would give other shares.", "zero_of_the_shifts": "The blank only adds HfO₂ to HfO₂, which should shift nothing, yet its vacuum step lies 0.26 ± 0.05 V from that of the stack with no layer, for an unknown cause. So the zero of these shifts is unsure by about that much, and those from the blank were mostly more negative than the measured ones.", "threshold_shift_of_all_cells_V": {"mean": -0.618, "standard_error": 0.074, "cells": 128, "mean_from_the_stack_with_no_layer": -0.353}, "r2SCAN": {"vacuum_step_hafnia_less_silica_eV": -0.684, "slab_gap_eV": 4.003, "highest_filled_state_shares": {"O": 0.94, "Si": 0.0, "Hf": 0.01, "Gd": 0.03, "Sr": 0.01}, "lowest_empty_state_shares": {"O": 0.14, "Si": 0.0, "Hf": 0.84, "Gd": 0.01, "Sr": 0.0}, "threshold_shift_V": -0.682, "largest_force_left_eV_per_angstrom": 0.369, "dopants": {"Gd": {"effective_coordination_number": 5.05, "oxygen_bond_angstrom": 2.278, "share_of_its_oxygens_on_Si": 0.5, "share_of_its_oxygens_on_Hf": 0.54}, "Sr": {"effective_coordination_number": 5.44, "oxygen_bond_angstrom": 2.535, "share_of_its_oxygens_on_Si": 0.73, "share_of_its_oxygens_on_Hf": 0.09}}, "Si_O_Si_bridges": 42, "oxygens_on_one_Si": 12, "O_O_bonds": 0}, "structure_from_the_learned_potentials": {"cell_angstrom": [10.5, 10.5, 29.0], "elements": "O O O O O Si Si O Si Si Si Si O O O O O O Si O O O Si O Si Si O Si Si O O O O O O Si O O O O Si O O O O Si Si Si O O O Si Si Si O O O O O O O Si O O O Si O O Si Si O O Hf O O O Hf Hf O O O O Hf O O Hf O O Hf O Hf O O O Hf O O O O O Hf Hf O O O O O O O Hf O O O O O O O Hf Hf Hf Hf O O O O O Hf O O Hf Hf O O Hf Hf O O Hf Hf O Hf Hf O O O O O Gd Sr Gd O O Gd O O Sr O O Gd O Gd O Gd", "tags": "0001110111010010110000111011001110100011000101001010110000100111100011111221121121211121112222111222211222222112111211222111222222121121121112211111111111111111111", "positions_angstrom": [[0.65, 7.372, 8.516], [7.923, 1.244, 8.745], [8.606, 9.774, 5.732], [4.291, 1.119, 14.086], [2.692, 10.103, 10.78], [7.544, 7.121, 9.866], [7.054, 9.508, 6.175], [7.438, 5.855, 10.85], [8.162, 2.834, 9.137], [6.344, 4.653, 10.847], [3.577, 5.791, 7.107], [3.335, 8.705, 11.224], [9.646, 9.429, 8.04], [1.666, 3.479, 5.18], [6.506, 8.287, 10.232], [0.365, 2.667, 7.278], [9.022, 1.893, 12.662], [3.622, 7.618, 10.03], [6.63, 6.561, 6.91], [2.725, 1.775, 6.802], [2.504, 6.864, 6.508], [7.392, 6.573, 8.355], [3.698, 2.456, 14.804], [1.818, 5.622, 13.62], [8.231, 7.024, 15.429], [6.426, 0.661, 8.482], [5.618, 0.27, 9.836], [10.06, 2.469, 11.605], [10.016, 9.482, 6.472], [9.395, 3.806, 5.408], [0.707, 1.346, 11.192], [9.433, 2.961, 10.147], [4.745, 9.2, 11.906], [0.58, 0.2, 6.289], [7.082, 10.303, 11.971], [1.262, 1.297, 7.292], [8.175, 3.65, 7.72], [7.003, 2.709, 5.481], [6.865, 3.371, 9.982], [5.05, 5.279, 10.065], [0.353, 3.848, 6.132], [1.536, 0.612, 8.72], [5.041, 6.431, 7.199], [7.277, 2.312, 16.457], [3.737, 4.37, 6.361], [2.908, 6.39, 12.676], [5.783, 1.675, 5.79], [3.136, 2.977, 5.796], [9.029, 7.708, 10.064], [4.432, 2.27, 5.063], [6.139, 4.214, 12.374], [7.929, 3.869, 6.134], [3.587, 5.962, 9.944], [1.291, 0.193, 10.252], [6.676, 9.743, 7.748], [6.801, 7.912, 6.005], [5.627, 1.62, 7.425], [6.175, 0.134, 5.349], [2.409, 3.0, 13.904], [0.434, 5.36, 6.748], [0.163, 8.031, 6.055], [10.163, 8.453, 9.217], [0.301, 9.401, 10.364], [7.792, 5.398, 15.366], [2.423, 7.939, 12.346], [0.928, 6.899, 6.961], [2.892, 5.455, 8.539], [7.207, 5.324, 6.023], [6.062, 9.661, 10.976], [1.205, 4.044, 13.656], [0.406, 3.704, 12.3], [0.319, 4.283, 14.986], [3.378, 2.264, 18.318], [1.562, 0.029, 21.924], [10.306, 8.134, 23.934], [5.064, 6.696, 18.294], [6.801, 7.78, 18.391], [3.309, 1.446, 22.407], [4.341, 6.542, 13.344], [10.36, 1.133, 20.294], [6.811, 0.076, 23.879], [10.134, 10.124, 15.221], [10.307, 6.694, 22.41], [10.285, 1.957, 16.7], [6.836, 3.999, 19.81], [8.556, 5.09, 19.804], [5.058, 7.809, 22.12], [6.846, 9.156, 19.988], [1.622, 10.132, 19.813], [3.36, 1.208, 20.197], [5.059, 9.282, 23.509], [8.57, 5.28, 21.924], [3.308, 0.076, 23.88], [8.555, 7.806, 22.122], [10.421, 2.42, 18.711], [1.586, 0.97, 18.324], [6.804, 6.486, 20.269], [6.805, 8.135, 23.937], [5.058, 2.56, 22.117], [6.81, 5.325, 23.879], [5.059, 4.031, 23.508], [1.395, 5.191, 19.789], [1.412, 8.845, 17.842], [10.311, 5.325, 23.884], [3.309, 5.327, 23.882], [3.309, 8.136, 23.935], [8.57, 0.029, 21.924], [1.561, 5.279, 21.925], [10.311, 0.074, 23.882], [10.172, 7.702, 18.407], [10.266, 3.946, 20.145], [8.559, 2.557, 22.122], [0.967, 6.099, 18.028], [3.369, 9.132, 19.624], [4.834, 3.593, 14.864], [1.558, 7.807, 22.124], [8.486, 6.5, 18.376], [3.528, 8.247, 17.576], [3.307, 6.696, 22.409], [6.806, 6.696, 22.41], [1.559, 9.281, 23.51], [5.352, 9.2, 17.937], [3.233, 6.017, 20.234], [3.141, 6.875, 16.235], [5.063, 0.033, 21.924], [10.31, 2.884, 23.931], [8.559, 9.28, 23.509], [6.807, 2.886, 23.933], [1.561, 2.557, 22.12], [1.561, 4.03, 23.509], [8.576, 10.258, 19.867], [3.311, 2.885, 23.934], [10.344, 9.112, 19.943], [5.115, 5.326, 19.747], [6.808, 1.447, 22.408], [10.307, 6.524, 20.247], [8.61, 9.111, 18.065], [8.562, 4.031, 23.509], [5.135, 10.326, 19.724], [6.772, 1.209, 20.269], [6.83, 2.454, 18.48], [10.31, 1.444, 22.408], [5.06, 5.282, 21.923], [4.656, 3.759, 18.562], [1.789, 3.517, 18.698], [8.799, 3.754, 18.171], [9.743, 7.194, 16.139], [1.394, 0.249, 16.23], [6.642, 1.871, 13.212], [5.042, 9.652, 14.599], [6.947, 10.442, 14.803], [8.519, 1.204, 18.495], [8.937, 3.624, 16.033], [7.03, 7.721, 16.312], [5.181, 1.236, 18.239], [9.074, 9.565, 13.076], [2.793, 5.532, 11.288], [3.402, 9.604, 16.072], [1.209, 6.21, 15.863], [3.046, 2.07, 16.273], [5.844, 5.325, 14.233], [8.128, 7.547, 13.923], [8.396, 0.194, 16.376]]}, "structure_after_r2SCAN": {"cell_angstrom": [10.5, 10.5, 29.0], "elements": "O O O O O Si Si O Si Si Si Si O O O O O O Si O O O Si O Si Si O Si Si O O O O O O Si O O O O Si O O O O Si Si Si O O O Si Si Si O O O O O O O Si O O O Si O O Si Si O O Hf O O O Hf Hf O O O O Hf O O Hf O O Hf O Hf O O O Hf O O O O O Hf Hf O O O O O O O Hf O O O O O O O Hf Hf Hf Hf O O O O O Hf O O Hf Hf O O Hf Hf O O Hf Hf O Hf Hf O O O O O Gd Sr Gd O O Gd O O Sr O O Gd O Gd O Gd", "tags": "0001110111010010110000111011001110100011000101001010110000100111100011111221121121211121112222111222211222222112111211222111222222121121121112211111111111111111111", "positions_angstrom": [[0.65, 7.372, 8.516], [7.923, 1.244, 8.745], [8.606, 9.774, 5.732], [4.331, 0.664, 13.812], [2.665, 10.116, 10.814], [7.54, 7.033, 9.885], [7.054, 9.508, 6.175], [7.469, 5.764, 10.858], [8.116, 2.843, 9.151], [6.292, 4.626, 10.9], [3.577, 5.791, 7.107], [3.366, 8.72, 11.166], [9.646, 9.429, 8.04], [1.666, 3.479, 5.18], [6.506, 8.219, 10.196], [0.365, 2.667, 7.278], [9.109, 2.234, 12.86], [3.619, 7.668, 9.936], [6.63, 6.561, 6.91], [2.725, 1.775, 6.802], [2.504, 6.864, 6.508], [7.392, 6.573, 8.355], [3.726, 1.992, 14.512], [2.148, 5.391, 13.476], [8.218, 6.478, 15.014], [6.426, 0.661, 8.482], [5.536, 0.24, 9.766], [10.065, 2.531, 11.6], [10.016, 9.482, 6.472], [9.395, 3.806, 5.408], [0.536, 1.242, 11.197], [9.381, 2.963, 10.163], [4.812, 9.189, 11.796], [0.58, 0.2, 6.289], [7.273, 10.334, 11.663], [1.262, 1.297, 7.292], [8.175, 3.65, 7.72], [7.003, 2.709, 5.481], [6.814, 3.342, 9.999], [5.141, 5.355, 9.957], [0.353, 3.848, 6.132], [1.536, 0.612, 8.72], [5.041, 6.431, 7.199], [7.331, 1.766, 15.912], [3.737, 4.37, 6.361], [3.122, 6.371, 12.605], [5.783, 1.675, 5.79], [3.136, 2.977, 5.796], [9.022, 7.677, 10.075], [4.432, 2.27, 5.063], [5.885, 4.188, 12.378], [7.929, 3.869, 6.134], [3.672, 6.006, 9.868], [1.259, 0.177, 10.254], [6.676, 9.743, 7.748], [6.801, 7.912, 6.005], [5.627, 1.62, 7.425], [6.175, 0.134, 5.349], [2.57, 2.687, 13.541], [0.434, 5.36, 6.748], [0.163, 8.031, 6.055], [10.143, 8.426, 9.205], [0.322, 9.339, 10.348], [7.773, 4.871, 14.951], [2.524, 7.9, 12.319], [0.928, 6.899, 6.961], [2.892, 5.455, 8.539], [7.207, 5.324, 6.023], [6.116, 9.649, 10.856], [1.47, 3.846, 13.397], [0.649, 3.703, 12.015], [0.54, 4.017, 14.702], [3.342, 1.681, 17.895], [1.539, -0.614, 21.42], [10.284, 7.492, 23.43], [5.098, 6.126, 17.858], [6.813, 7.201, 17.982], [3.287, 0.803, 21.903], [4.549, 6.693, 13.261], [10.332, 0.532, 19.796], [6.788, -0.567, 23.374], [10.274, 9.508, 14.629], [10.285, 6.052, 21.906], [10.317, 1.351, 16.193], [6.79, 3.409, 19.18], [8.531, 4.457, 19.292], [5.035, 7.166, 21.616], [6.833, 8.566, 19.544], [1.612, 9.541, 19.363], [3.339, 0.592, 19.727], [5.036, 8.639, 23.005], [8.547, 4.638, 21.42], [3.286, -0.566, 23.376], [8.533, 7.164, 21.618], [10.398, 1.831, 18.2], [1.566, 0.307, 17.844], [6.79, 5.867, 19.797], [6.782, 7.492, 23.432], [5.036, 1.917, 21.613], [6.787, 4.682, 23.375], [5.036, 3.389, 23.003], [1.364, 4.565, 19.308], [1.43, 8.036, 17.209], [10.289, 4.683, 23.38], [3.286, 4.684, 23.378], [3.287, 7.494, 23.43], [8.547, -0.614, 21.42], [1.538, 4.636, 21.421], [10.288, -0.568, 23.378], [10.128, 7.073, 17.95], [10.222, 3.335, 19.655], [8.536, 1.915, 21.618], [0.915, 5.445, 17.58], [3.351, 8.566, 19.105], [4.873, 3.083, 14.788], [1.535, 7.164, 21.619], [8.441, 5.912, 17.93], [3.62, 7.626, 17.163], [3.284, 6.054, 21.905], [6.784, 6.053, 21.906], [1.536, 8.639, 23.005], [5.377, 8.642, 17.49], [3.195, 5.447, 19.744], [3.426, 6.161, 15.849], [5.041, -0.61, 21.42], [10.288, 2.242, 23.427], [8.536, 8.638, 23.005], [6.784, 2.243, 23.429], [1.539, 1.915, 21.616], [1.538, 3.388, 23.005], [8.557, 9.676, 19.375], [3.288, 2.242, 23.429], [10.358, 8.528, 19.402], [5.076, 4.736, 19.275], [6.785, 0.805, 21.904], [10.277, 5.904, 19.768], [8.56, 8.516, 17.61], [8.54, 3.388, 23.004], [5.154, 9.77, 19.238], [6.792, 0.6, 19.765], [6.902, 1.862, 17.893], [10.288, 0.801, 21.903], [5.037, 4.639, 21.419], [4.474, 3.252, 18.109], [1.743, 2.86, 18.298], [8.824, 3.159, 17.635], [9.654, 6.734, 15.828], [1.505, -0.372, 15.716], [6.624, 1.7, 13.214], [5.142, 9.057, 14.191], [7.057, 9.907, 14.374], [8.524, 0.616, 17.991], [9.089, 3.086, 15.352], [6.865, 7.052, 15.822], [5.182, 0.718, 17.774], [9.094, 9.041, 12.602], [2.949, 5.544, 11.221], [3.444, 8.921, 15.628], [1.268, 6.038, 15.516], [2.965, 1.529, 15.888], [5.516, 5.132, 14.564], [8.274, 7.106, 13.562], [8.567, -0.376, 15.86]]}, "run_times": ["melt and quench of 2 cells with the learned potential PET-MAD, 64 runs (163 atoms): 2,127 to 6,183 s each on 4 vCPUs (AMD EPYC, Intel Xeon).", "r²SCAN relaxation in VASP, 128 runs (163 atoms): 764 to 6,133 s each on 16 vCPUs (AMD EPYC, Intel Xeon).", "HSE06 single point in VASP, 4 runs (163 atoms): 1,410 to 1,821 s each on 16 vCPUs (AMD EPYC, Intel Xeon)."]}